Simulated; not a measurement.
{"formula": "Bi4V2O11", "space_group": "P-1", "property": "point defect", "of": {"defect": "Pb on Bi's site", "site": ["Bi", "2i", 0.2617, 0.085, 0.346]}, "method": {"name": "DD-RSH-CAM supercell at one k-point, with the atoms held where r²SCAN left them after a search in PBEsol, and corrected for its size", "program": "VASP 6.6.1, with our DFT code for the band gap and the permittivities, and pydefect 0.10.1 for the correction", "known_error": "Four deep acceptors' levels were 0.4 to 1.2 eV deeper than measured."}, "notes": ["Spin–orbit coupling is left out, and could move a level in the 6p shell of Pb by half an eV or more, though hardly one in its 6s shell.", "Only the nearest neighbours are listed, so longer bonds may be left out."], "caution": "The crystal's structure or ground state is in some doubt; see the notes after the results.", "structure": {"cell": {"a": 5.675, "b": 5.665, "c": 8.167, "alpha": 72.41, "beta": 86.84, "gamma": 85.68}, "sites": [["Bi", "2i", 0.2508, 0.4685, 0.6642], ["Bi", "2i", 0.2617, 0.085, 0.346], ["V", "2i", 0.2283, 0.7528, 0.0264], ["O", "1a", 0, 0, 0], ["O", "2i", 0.0168, 0.7629, 0.4939], ["O", "2i", 0.1142, 0.4876, 0.1516], ["O", "2i", 0.3386, 0.7291, 0.8324], ["O", "2i", 0.4376, 0.8053, 0.1438], ["O", "2i", 0.4877, 0.2574, 0.4879]], "relaxed_in": "r²SCAN", "starting_structure": "a calculated one from the Alexandria database"}, "values": {"host_band_gap_eV": 4.04, "stable_charges": [1, -1], "transition_levels": [{"charges": "+1/-1", "above_valence_band_eV": 1.55, "below_conduction_band_eV": 2.5}]}, "ground_state": {"method": "r²SCAN", "program": "our DFT code", "energy_above_hull_meV_per_atom": 11, "magnetic_order": "none"}, "notes_on_the_results": {"notes": ["Charges from +1 to −1 were calculated, in a supercell of 68 atoms whose images lie 10.1 Å apart. There, at one mean-value k-point, away from Γ, VASP relaxed ten defect structures with PBEsol, and then, with r²SCAN, the best at each charge that the defect held. A relaxation stops, often at its first step in the second functional, once it is predicted to gain under 4 meV more in the first or 8 meV in the second, and that gain is counted. One that runs out of steps may have up to 50 meV left. The size correction (after Kumagai and Oba) uses a static permittivity of 26 to 53 by axis. Of two sites it is on the one that is lowest at a charge of −1, by 0.02 eV in PBEsol. Its other charges were started only there, and on another site its levels may differ.", "VASP then ran DD-RSH-CAM on four of the defect's structures and on the perfect cell, with the atoms held. Those are the states that were stable in r²SCAN or might become so, and the hybrid hasn't tested any other charge. The valence-band top is the perfect cell's highest level, moved by r²SCAN's step from its k-point to the true top, and the gap of 4.0 eV is DD-RSH-CAM's by our DFT code. These values leave out spin–orbit coupling, which narrows the ground state's gap by 0.08 eV. DD-RSH-CAM's share of exact exchange falls from 100% at short range to 18% at long range, which is the inverse of the crystal's electronic permittivity, and is half way between at 0.4 Å. Where a band edge is made of d levels whose shell isn't full, DD-RSH-CAM's gap can be far too wide: by 1 to 3 eV in the monoxides from MnO to NiO (Liu et al., 2020, J. Phys.: Condens. Matter 32, 015502). In our tests it is 0.7 eV too wide in TiO₂, whose shell is empty, and in LiCoO₂, whose cobalt has no moment, it is 6.5 eV where HSE06 gives 4.2.", "As the Fermi level rises through the gap, the defect's charge goes from +1 to −1. (+1/−1) lies 1.55 eV above the valence-band top and 2.50 eV below the conduction-band bottom. It takes more than one electron at once (negative U), and there the charge 0 lies 0.39 eV higher.", "Counting from the valence-band top, the study from r²SCAN's energies, in HSE06's gap of 3.3 eV, has (+1/−1) at 1.15 eV. That puts (+1/−1) 2.15 eV below HSE06's conduction-band bottom.", "At a charge of −1, it has 7 O at 2.41 to 2.71 Å, where Bi had 7 O at 2.23 to 2.73 Å. At a charge of +1, it has 6 O at 2.18 to 2.30 Å, where Bi had 6 O at 2.23 to 2.72 Å.", "The remaining notes are on the crystal's structure and ground state.", "Such an estimate is often off by about 10 meV per atom. The estimate rests on a structure that a learned potential relaxed, and DFT didn't.", "Another structure of this formula, one from the Materials Project in space group P2_1/c, lies 5 meV per atom below the crystal.", "Without spin–orbit coupling, a wide gap in r²SCAN of an oxide of Bi is typically within about 10% of the measured edge of absorption."]}, "run_times": {"this_property": ["Our DFT code, r²SCAN DFPT permittivity and Born charges with their ground state (17 atoms, 72 k-points, further k-points of its own for the field's response): 49 s on 16 vCPUs (AMD EPYC).", "Our DFT code, RPA@r²SCAN dielectric matrix at one q-point with its ground state (17 atoms, 2 k-points, 1,041 empty bands, 150 eV screening cutoff): 20 s on 16 vCPUs (AMD EPYC).", "Our DFT code, DD-RSH-CAM single point (17 atoms, 48 k-points): 2.4 min on 16 vCPUs (AMD EPYC).", "Our DFT code, DD-RSH-CAM's screened stand-in single point with band energies (17 atoms, 48 k-points, bands at 2 k-points): 4.0 min on 16 vCPUs (AMD EPYC).", "Our DFT code, r²SCAN single point (17 atoms, 48 k-points): 12 s on 4 vCPUs (AMD EPYC).", "Our DFT code, HSE06 single point with band energies (17 atoms, 48 k-points, bands at 2 k-points): 2.3 min on 16 vCPUs (AMD EPYC).", "Our DFT code, r²SCAN single point with band energies (17 atoms, 80 k-points, bands at 4 k-points): 10 s on 16 vCPUs (AMD EPYC).", "Our DFT code, r²SCAN DFPT Γ-point phonons, permittivity and Born charges with their ground state (17 atoms, 72 k-points, further k-points of its own for the field's response): 67 s on 16 vCPUs (AMD EPYC).", "Our DFT code, r²SCAN DFPT Γ-point phonons with their ground state (17 atoms, 280 k-points): 4.5 min on 16 vCPUs (AMD EPYC).", "pydefect, finite-size charge corrections, 18 runs: 2 to 4 s each on 4 vCPUs (AMD EPYC), summing to 46 s.", "Its runs, timed or not, include those on the perfect crystal, and the semilocal search for the defect's structures."]}}